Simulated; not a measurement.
{"formula": "Sr2ZnBiSb", "space_group": "Cmc2_1", "property": "band gap under pressure", "method": {"name": "r²SCAN+rVV10, from cells of slightly less and more volume with the shape and atoms relaxed, at 0 K", "program": "dft", "known_error": "In our tests of r²SCAN on nine mostly stiff crystals without moments, the gap's dE/d ln V was on average 1.0 eV from the measured one and its dE/dP 7 meV per GPa, though a soft crystal's error per GPa can be many times that."}, "notes": ["The remaining notes are on the crystal's structure and ground state.", "The ground state's two gaps alone don't show whether spin–orbit coupling has inverted the bands.", "Without spin–orbit coupling, the gap in r²SCAN+rVV10 of a compound of Pb, Bi or Po can be far wider than the real one, as it is in PbTe and Bi₂Te₃.", "With spin–orbit coupling a gap in r²SCAN+rVV10 is usually too narrow, unless the bands are inverted, so it needn't be nearer the real one than the gap without."], "caution": "Some of these results are doubtful; see the notes after them.", "structure": {"cell": {"a": 4.716, "b": 17.783, "c": 7.715}, "sites": [["Sr", "4a", 0, 0.0222, 0], ["Sr", "4a", 0, 0.2033, 0.3019], ["Zn", "4a", 0, 0.4126, 0.151], ["Bi", "4a", 0, 0.1661, 0.7372], ["Sb", "4a", 0, 0.4344, 0.7861]], "relaxed_in": "r²SCAN+rVV10", "starting_structure": "a calculated one from the Open Quantum Materials Database"}, "values": {"gap_slope_with_pressure_meV_per_GPa": 47.0, "gap_slope_with_log_volume_eV": -1.53, "least_direct_gap_slope_with_log_volume_eV": -1.53, "hydrostatic_bulk_modulus_GPa": 32.5}, "ground_state": {"method": "r²SCAN+rVV10", "program": "dft", "energy_above_hull_meV_per_atom": 21, "band_gap_eV": 0.5, "band_gap_with_spin_orbit_eV": 0.16, "magnetic_order": "none"}, "notes_on_the_results": {"notes": ["With 2% less and more volume (steps of 0.02 in ln V), and the shape and atoms relaxed, the pressure changes by +0.67 and −0.63 GPa, which is a bulk modulus of 32.5 GPa. Each 1% of volume changes a by 0.11%, b by 0.19% and c by 0.71%.", "The r²SCAN+rVV10 gap changes by +28 meV when squeezed and by −33 meV when stretched, so dE/d ln V is −1.53 eV and dE/dP is 47.0 meV per GPa.", "The gap stays direct, so the least direct gap has nearly the same slope.", "Spin–orbit coupling more than halves the gap in r²SCAN+rVV10, so these values, which leave it out, may be far off."]}, "run_times": {"this_property": ["r²SCAN+rVV10 relaxation in a fixed cell, 6 runs (10 atoms, 144 k-points): from 22 s (3 steps) to 34 s (4 steps) on 16 vCPUs, summing to 2.6 min.", "r²SCAN+rVV10 single point with band energies (10 atoms, 80 k-points, bands at 30 k-points): 28 s on 4 vCPUs (AMD EPYC).", "r²SCAN+rVV10 single point with band energies, 2 runs (10 atoms, 80 k-points, bands at 30 k-points): 11 to 12 s each on 16 vCPUs (AMD EPYC).", "Together these used 50 vCPU-minutes."]}}